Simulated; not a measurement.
{"formula": "IrSCl", "space_group": "P3m1", "property": "electric field gradients and quadrupole couplings", "method": {"name": "r²SCAN+rVV10", "program": "dft", "known_error": "These runs use's own PAW data, which differ from the ground state's."}, "notes": ["The gradients are for atoms at rest. Vzz is the tensor's principal value of largest size. A coupling is the size of eQVzz/h, for the isotope's tabulated quadrupole moment Q (Stone, IAEA, INDC(NDS)-0833, 2021).", "Spin–orbit coupling is left out, which can move the gradients at and beside Ir. In our tests it moved some heavy elements' by next to nothing, and Bi's in Bi₂Se₃ by over half.", "The remaining notes are on the crystal's structure and ground state.", "In our tests on compounds of Rh, Ir, Pd, Pt or Au with oxygen or a halogen, the gap in r²SCAN+rVV10 was typically 30 to 50% narrower than HSE06's, which may itself be too wide.", "With spin–orbit coupling a gap in r²SCAN+rVV10 is usually too narrow, so it needn't be nearer the real one than the gap without."], "structure": {"cell": {"a": 3.432, "c": 5.72}, "sites": [["Ir", "1a", 0, 0, 0], ["S", "1b", "1/3", "2/3", 0.2011], ["Cl", "1c", "2/3", "1/3", 0.7265]], "relaxed_in": "r²SCAN+rVV10", "starting_structure": "a calculated one from the Alexandria database"}, "values": {"sites": {"Ir": {"Vzz_1e21_V_per_m2": -5.35, "asymmetry": 0.0, "Vzz_axis": "along c", "isotope": "191Ir", "quadrupole_coupling_size_MHz": 106, "highest_NQR_line_MHz": 52.8}, "S": {"Vzz_1e21_V_per_m2": -11.7, "asymmetry": 0.0, "isotope": "33S", "quadrupole_coupling_size_MHz": 19.7, "highest_NQR_line_MHz": 9.83}, "Cl": {"Vzz_1e21_V_per_m2": 4.26, "asymmetry": 0.0, "isotope": "35Cl", "quadrupole_coupling_size_MHz": 8.41, "highest_NQR_line_MHz": 4.21}}}, "ground_state": {"method": "r²SCAN+rVV10", "program": "dft", "energy_above_hull_meV_per_atom": 47, "magnetic_order": "none"}, "notes_on_the_results": {"notes": ["By Löwdin's projections in the DFT code, Ir's d orbitals hold 7.84 electrons, and dxy + dx²−y² − (dxz + dyz)/2 − dz² is −0.04, with z along the axis of Vzz. These counts move charge from anions to cations, so they compare only between sites with like neighbours, and to about 0.03 electron. A positive imbalance makes Vzz more positive, but uneven p orbitals, which aren't counted, often outweigh it.", "The gradient at Ir is less sure than the known error says.", "The remaining notes are on the crystal's structure and ground state.", "The crystal's relaxation began in space group Cm with 3 atoms in the primitive cell, and ended within 0.03 Å of the higher symmetry of space group P3m1."]}, "run_times": {"this_property": ["r²SCAN+rVV10 single point with electric field gradients (3 atoms, 640 k-points): 12 s on 4 vCPUs (Intel Xeon).", "r²SCAN+rVV10 single point (3 atoms, 640 k-points): 15 s on 4 vCPUs (Intel Xeon).", "Together these used 1.8 vCPU-minutes."]}}